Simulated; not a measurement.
{"formula": "Eu(OH)2I", "space_group": "P2_1/m", "property": "band gap", "method": {"name": "HSE06, without phonons or spin–orbit coupling", "program": "dft", "known_error": "In our tests HSE06 left no gap in two magnets that are measured to have one of about 1 eV or more."}, "notes": ["The calculation keeps the crystal's symmetry, so it could miss a gap that needs orbitals or charges to order, or atoms to pair.", "The remaining notes are on the crystal's structure and ground state.", "r²SCAN can make the volume of a compound of divalent Eu 5% too small. It also binds trivalent Eu too weakly, by about 0.6 eV for each Eu atom beyond its usual error, in our test against measurement."], "caution": "The crystal's structure or ground state is in some doubt; see the notes after the results.", "structure": {"cell": {"a": 6.314, "b": 3.874, "c": 7.668, "beta": 108.52}, "sites": [["Eu", "2e", 0.2085, 0.25, 0.4047], ["O", "2e", 0.0522, 0.25, 0.6492], ["O", "2e", 0.6037, 0.25, 0.4238], ["H", "2e", 0.1528, 0.25, 0.7744], ["H", "2e", 0.6196, 0.25, 0.3025], ["I", "2e", 0.7285, 0.25, 0.9447]], "relaxed_in": "r²SCAN+rVV10", "starting_structure": "a calculated one, made by putting other elements into a structure from the Materials Project or the Crystallography Open Database and relaxing it with the learned potential PET-OMat"}, "values": {"band_gap_eV": 0.0}, "ground_state": {"method": "r²SCAN+rVV10", "program": "dft", "energy_above_hull_meV_per_atom": 0, "band_gap_eV": 0.0, "band_gap_with_spin_orbit_eV": 0.0, "magnetic_order": "ferromagnetic", "kind_of_order_is_decided_in_this_method": false}, "notes_on_the_results": {"notes": ["It isn't counted as a half-metal in HSE06: the minority spin has a gap of 3.88 eV, but the Fermi level lies at or beyond its lower edge.", "The remaining notes are on the crystal's structure and ground state.", "The crystal's strongest bonds, judged by their lengths, formed layers before its relaxation, and now form a three-dimensional network.", "Its Eu has a moment of about 6 μB, which marks it as trivalent, or nearly so. The real trivalent ion has no moment in its ground state, since its orbital moment, which is left out here, cancels its spin. r²SCAN+rVV10 also puts its one empty majority-spin 4f level at or just above the Fermi level, which closes any real gap or makes it far too narrow.", "The magnetic order is undecided, since the lowest states are too close to rank with confidence.", "r²SCAN puts europium's filled 4f states too high, which often closes a gap, and then makes its magnetic order unreliable. In that functional the crystal's electrons nearly fill whole bands, so the real one may well be a semiconductor.", "r²SCAN+rVV10 can choose the wrong magnetic order in a metal."]}, "run_times": {"this_property": ["HSE06 single point with band energies, 2 runs (12 atoms, 96 k-points, bands at 10 k-points, spin-polarised): 51 to 94 s each on 16 vCPUs.", "PBEsol+U single point, 2 runs (12 atoms, 18 k-points, spin-polarised): 9 to 10 s each on 4 vCPUs (Intel Xeon).", "PBEsol+U search for the lowest filling of the orbitals (12 atoms, 18 k-points, spin-polarised, light settings): 2.7 min on 4 vCPUs (Intel Xeon).", "Together these used 51 vCPU-minutes."]}}